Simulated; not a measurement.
{"reaction": "Ti(NMe2)3(NEt2) → Ti(NMe2)3 + NEt2", "what": "Loss of NEt2 from (diethylamido)tris(dimethylamido)titanium as a radical, in the gas", "ligands": {"NMe2": "dimethylamido", "NEt2": "diethylamido"}, "about": "Each species is calculated as one uncharged molecule in vacuum, in its lowest form found, whatever its form in a real solid, liquid or vapour. Molecules are chosen to fill series, and some have never been made.", "series": ["Loss of NEt2 from M(NMe2)3(NEt2) as a radical, in the gas", "Loss of X from Ti(NMe2)3X as a radical, in the gas", "Loss of NEt2 from Ti(NEt2)Z3 as a radical, in the gas"], "method": {"program": "The DFT code, in Gaussian basis sets, with all electrons and scalar relativity (X2C).", "structures": "Shapes, conformers and spins were searched with the learned potential OrbMol-v2. The lowest few of each spin were then relaxed in PBE0-D3(BJ), which also gave the harmonic vibrations. That used x2c-TZVPPall on C and H, and the energies' basis on other atoms.", "energies": "Single points on those structures, each with a search for lower electronic states, in x2c-TZVPPall (quadruple zeta from K on) with added diffuse functions, and with no counterpoise correction. Open shells are unrestricted, and so is a singlet where that lowers it. Each species has the spin that is lowest in ωB97M-V, which is the main method. ωB97M(2) is a double hybrid. Its second-order term can fail badly for a partly filled d shell, above all in the first row.", "CCSD(T)": "On restricted Hartree–Fock orbitals, in x2c-TZVPPall, plus MP2's change on going to x2c-QZVPPall with added diffuse functions. Hf to Hg instead have cc-pwCVTZ-PP and cc-pwCVQZ-PP, with core potentials. The valence is correlated, with any shells just under it, and the rest is frozen. It isn't extrapolated to a complete basis.", "thermal_terms": "An ideal gas at 1 bar, of rigid rotors with PBE0-D3(BJ)'s unscaled harmonic vibrations. The entropy of modes under about 100 cm⁻¹ is damped by Grimme's formula. Only one conformer counts, so entropies and free energies of floppy molecules are rough. All the methods share these terms, and the spin–orbit shift.", "charges_and_bond_orders": "Intrinsic charges and spin populations come from the DFT code's own form of intrinsic atomic orbitals, and bond orders are Wiberg–Mayer indices in similar orbitals.", "spin_orbit_coupling": "Only degenerate radicals' first-order lowering is counted, from their PBE0 orbitals, or for a free atom from the DFT code's built-in PBE atom."}, "check_against_measurements": "This reaction counts as unchecked, as the check had too few cases like it. On 30 measured transition metals' bond enthalpies (nearly all to F, Cl or methyl, and none of them to Zr or Hf), ωB97M-V is off by a mean of 18 kJ/mol (4.8%), and passes the marks that were set beforehand.", "check_of_the_search": "Of 139 random reactions that were searched again, with 2.5 times the effort and other random starts, 0 of 263 species and 2 of 32 saddles came out over 4 kJ/mol lower. The largest fall in a barrier was 41 kJ/mol (13%). The reaction enthalpies moved by a mean of 0.1 kJ/mol (0.04%). That leaves out 1 whose repeat hadn't ended.", "doubts": ["Some of these results are doubtful; see the notes after them."], "products_less_reactants": {"enthalpy_at_298_K_kJ_per_mol": {"ωB97M-V": 312.2, "PBE0-D3(BJ)": 311.5, "r²SCAN-D4": 317.6, "ωB97M(2)": 338.6, "CCSD(T)": 348.6}, "agreement": "The 5 values agree on its sign. They span 37 kJ/mol, or 12% of ωB97M-V's.", "its_parts_kJ_per_mol": {"ωB97M-V electronic energy": 323.6, "spin–orbit shift": 0.0, "PBE0-D3(BJ) zero-point energy": -12.3, "heating to 298 K": 0.9}, "PBE0-D3(BJ)_entropy_at_298_K_J_per_mol_K": 188, "ωB97M-V_Gibbs_energy_at_1_bar_kJ_per_mol": {"298 K": 256, "500 K": 217, "700 K": 177}, "D3(BJ)_dispersion's_part_of_PBE0's_value_kJ_per_mol": 34.4}, "the_broken_bond_in_PBE0-D3(BJ)": {"ligand": "NEt2", "distances_Å": {"Ti–N": 1.9}, "bond_order": 0.96, "relaxed_force_constant_N_per_m": 300, "ligand's_intrinsic_charge_e": -0.32, "ligand's_Bader_charge_e": -0.52, "electronic_energy_to_part_the_unrelaxed_fragments_kJ_per_mol": 370, "their_relaxation_afterwards_kJ_per_mol": {"the rest": -30, "the ligand": -17}}, "ceilings_on_the_rate": {"method": "A rough ceiling, as no path was searched: the equilibrium constant, times the rate at which the two products would rejoin if every collision of hard spheres 5 Å across did so, and at most kT/h. A barrier to rejoining, a change of spin or the need to line up makes the real rate lower, perhaps by powers of ten. It's the forward rate alone, in the high-pressure limit, so a small molecule at a reactor's pressure can be far slower, and a surface far faster. The rates aren't checked against measurements, and an error of 10 kJ/mol changes one 8-fold at 300 °C. The methods share their entropies, whose error can be tenfold too, and isn't in the spread.", "200 °C": {"log10_of_the_rate_per_s": {"ωB97M-V": -14.8, "PBE0-D3(BJ)": -14.7, "r²SCAN-D4": -15.4, "ωB97M(2)": -17.7, "CCSD(T)": -18.8}, "spread_across_methods_in_powers_of_ten": 4.1, "in_ωB97M-V": {"set_by": "the products' parting", "ΔH_kJ_per_mol": 311, "log10_of_the_prefactor_of_exp(−ΔH/RT)_per_s": 19.5}}, "300 °C": {"log10_of_the_rate_per_s": {"ωB97M-V": -8.7, "PBE0-D3(BJ)": -8.7, "r²SCAN-D4": -9.2, "ωB97M(2)": -11.2, "CCSD(T)": -12.1}, "spread_across_methods_in_powers_of_ten": 3.4, "in_ωB97M-V": {"set_by": "the products' parting", "ΔH_kJ_per_mol": 309, "log10_of_the_prefactor_of_exp(−ΔH/RT)_per_s": 19.5}}, "400 °C": {"log10_of_the_rate_per_s": {"ωB97M-V": -4.5, "PBE0-D3(BJ)": -4.5, "r²SCAN-D4": -4.9, "ωB97M(2)": -6.6, "CCSD(T)": -7.3}, "spread_across_methods_in_powers_of_ten": 2.9, "in_ωB97M-V": {"set_by": "the products' parting", "ΔH_kJ_per_mol": 308, "log10_of_the_prefactor_of_exp(−ΔH/RT)_per_s": 19.4}}}, "species": [{"species": "Ti(NMe2)3(NEt2)", "name": "(diethylamido)tris(dimethylamido)titanium", "formula": "C10H28N4Ti", "spin": "singlet", "starts_relaxed": {"by the learned potential": 52, "by DFT, until clearly higher": 2}, "in_PBE0-D3(BJ)": {"bonds_to_the_centre": [{"ligand": "NMe2", "count": 3, "distances_Å": {"Ti–N": 1.903}, "bond_order": 0.95, "relaxed_force_constant_N_per_m": 300, "ligand's_intrinsic_charge_e": -0.33}, {"ligand": "NEt2", "count": 1, "distances_Å": {"Ti–N": 1.9}, "bond_order": 0.96, "relaxed_force_constant_N_per_m": 300, "ligand's_intrinsic_charge_e": -0.32}], "angles_degrees": {"N–Ti–N": [109, 110, 111]}, "centre's_charge_e": {"intrinsic": 1.32, "Bader": 2.12}, "dipole_moment_D": 0.16, "highest_filled_level_eV": -5.74, "orbital_gap_eV": 5.29, "zero_point_energy_kJ_per_mol": 1005.7, "entropy_at_298_K_J_per_mol_K": 667, "strongest_harmonic_infrared_bands_[cm⁻¹,km/mol]": [[599, 180], [993, 399], [1292, 164], [2963, 684], [2995, 350]], "atoms_Å": "Ti 0.000 0.000 0.000; C -0.024 -2.657 -1.115; N -0.693 -1.381 -1.111; C -1.804 -1.337 -2.021; H -0.693 -3.469 -0.794; H 0.833 -2.649 -0.437; H 0.348 -2.919 -2.117; H -1.488 -1.533 -3.057; H -2.281 -0.356 -1.999; H -2.565 -2.091 -1.770; C -0.124 2.772 -1.187; N -0.762 1.667 -0.526; C -2.142 1.932 -0.214; H -0.143 3.681 -0.567; H -0.623 3.020 -2.135; H 0.919 2.541 -1.405; H -2.595 1.082 0.303; H -2.253 2.814 0.436; H -2.734 2.123 -1.122; C 2.914 0.065 0.826; N 1.893 0.070 -0.184; C 2.434 0.054 -1.519; H 3.559 -0.824 0.746; H 2.471 0.065 1.823; H 3.570 0.944 0.746; H 1.633 0.027 -2.264; H 3.044 0.947 -1.722; H 3.074 -0.824 -1.690; C -1.368 1.168 3.516; C -0.149 0.652 2.764; N -0.427 -0.401 1.808; C -0.919 -1.645 2.354; C 0.106 -2.401 3.189; H -1.089 1.997 4.170; H -2.128 1.522 2.818; H -1.816 0.394 4.141; H 0.304 1.491 2.221; H 0.612 0.331 3.490; H -1.822 -1.476 2.958; H -1.233 -2.273 1.518; H 1.001 -2.607 2.598; H 0.409 -1.835 4.072; H -0.307 -3.351 3.534"}}, {"species": "Ti(NMe2)3", "name": "tris(dimethylamido)titanium", "formula": "C6H18N3Ti", "spin": "doublet", "⟨S²⟩_in_ωB97M-V": 0.754, "starts_relaxed": {"by the learned potential": 32, "by DFT, until clearly higher": 1}, "in_PBE0-D3(BJ)": {"bonds_to_the_centre": [{"ligand": "NMe2", "count": 3, "distances_Å": {"Ti–N": 1.912}, "bond_order": 0.94, "relaxed_force_constant_N_per_m": 294, "ligand's_intrinsic_charge_e": -0.37}], "angles_degrees": {"N–Ti–N": [120]}, "centre's_charge_e": {"intrinsic": 1.12, "Bader": 1.73}, "centre's_intrinsic_spin_population": 1.11, "dipole_moment_D": 0.0, "highest_filled_level_eV": -4.65, "orbital_gap_eV": 4.0, "zero_point_energy_kJ_per_mol": 640.9, "entropy_at_298_K_J_per_mol_K": 517, "strongest_harmonic_infrared_bands_[cm⁻¹,km/mol]": [[599, 210], [991, 456], [1292, 172], [2966, 762], [3002, 274]], "atoms_Å": "Ti 0.000 0.000 0.000; C 2.470 1.646 0.042; N 1.031 1.610 0.056; C 0.455 2.928 0.118; H 2.889 0.636 0.031; H 2.859 2.181 -0.837; H 2.869 2.151 0.934; H 0.750 3.463 1.033; H -0.637 2.882 0.096; H 0.770 3.545 -0.736; C -2.789 -0.985 0.243; N -1.807 -0.005 0.630; C -2.342 0.972 1.542; H -2.372 -1.697 -0.473; H -3.659 -0.514 -0.237; H -3.162 -1.555 1.107; H -2.731 0.500 2.455; H -1.574 1.685 1.849; H -3.170 1.542 1.092; C 1.922 -1.640 -1.560; N 0.781 -1.607 -0.683; C 0.298 -2.927 -0.370; H 1.687 -2.147 -2.507; H 2.773 -2.170 -1.108; H 2.254 -0.629 -1.811; H -0.545 -2.882 0.324; H -0.036 -3.466 -1.269; H 1.077 -3.539 0.106"}}, {"species": "NEt2", "name": "diethylaminyl radical", "formula": "C4H10N", "smiles": "CC[N]CC", "spin": "doublet", "⟨S²⟩_in_ωB97M-V": 0.754}], "notes_on_the_results": {"doubts": ["ωB97M-V's reaction energy is 36 kJ/mol below CCSD(T)'s 360 (both electronic), so the main value is unsure."]}, "run_times": ["search over shapes, conformers and spins, with the learned potential OrbMol-v2, 3 runs (15 to 43 atoms): 29 to 757 s each on 4 vCPUs (AMD EPYC).", "PBE0-D3(BJ) relaxations and vibrations, in the DFT code, 2 runs (28 to 43 atoms): 239 to 1,101 s each on 16 vCPUs (AMD EPYC).", "single points in four functionals, with PBE0's charges and bond orders, in the DFT code, 2 runs (28 to 43 atoms): 211 to 467 s each on 16 vCPUs (AMD EPYC).", "PBE0-D3(BJ) relaxations and vibrations, in the DFT code (15 atoms): 48 s on 4 vCPUs (AMD EPYC).", "single points in four functionals, with PBE0's charges and bond orders, in the DFT code (15 atoms): 64 s on 4 vCPUs (AMD EPYC).", "CCSD(T) in a triple-zeta basis, and MP2 in a quadruple-zeta one, in the DFT code, 2 runs (28 to 43 atoms): 116 to 190 s each on one H200.", "CCSD(T) in a triple-zeta basis, and MP2 in a quadruple-zeta one, in the DFT code (15 atoms): 129 s on 16 vCPUs (AMD EPYC).", "PBE0-D3(BJ) single points of the two unrelaxed fragments, in the DFT code (28 atoms): 24 s on 16 vCPUs (AMD EPYC)."]}